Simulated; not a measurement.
{"formula": "SrCaMnO4", "space_group": "I4mm", "property": "band gap and magnetic moments under pressure", "method": {"name": "r²SCAN+U (U = 1.7 eV on Mn), from cells of slightly less and more volume with the shape and atoms relaxed, at 0 K", "program": "dft", "known_error": "In our tests of r²SCAN on nine mostly stiff crystals without moments, the gap's dE/d ln V was on average 1.0 eV from the measured one and its dE/dP 7 meV per GPa, though a soft crystal's error per GPa can be many times that, and those tests say nothing of a magnet's slopes."}, "notes": ["The remaining notes are on the crystal's structure and ground state.", "In our tests on oxides, the gap in r²SCAN with a U missed measured ones by 0.5 eV on average, and was about as often too wide as too narrow.", "r²SCAN+U can choose the wrong magnetic order, or give one to a crystal that really has none."], "structure": {"cell": {"a": 3.742, "c": 12.171}, "sites": [["Sr", "2a", 0, 0, 0], ["Ca", "2a", 0, 0, 0.289], ["Mn", "2a", 0, 0, 0.648], ["O", "2a", 0, 0, 0.4855], ["O", "2a", 0, 0, 0.8037], ["O", "4b", 0, 0.5, 0.151]], "relaxed_in": "r²SCAN+U (U = 1.7 eV on Mn)", "starting_structure": "a calculated one from the Materials Project"}, "values": {"gap_slope_with_pressure_meV_per_GPa": 31.4, "gap_slope_with_log_volume_eV": -4.6, "least_direct_gap_slope_with_log_volume_eV": -4.6, "log_moment_slope_with_log_volume": 0.4, "hydrostatic_bulk_modulus_GPa": 146}, "ground_state": {"method": "r²SCAN+U", "program": "dft", "energy_above_hull_meV_per_atom": 18, "band_gap_eV": 1.3, "magnetic_order": "antiferromagnetic"}, "notes_on_the_results": {"notes": ["With 2% less and more volume (steps of 0.02 in ln V), and the shape and atoms relaxed, in the same magnetic order, the pressure changes by +3.08 and −2.78 GPa, which is a bulk modulus of 146 GPa. Each 1% of volume changes a by 0.32% and c by 0.35%.", "The r²SCAN+U gap changes by +93 meV when squeezed and by −91 meV when stretched, so dE/d ln V is −4.60 eV and dE/dP is 31.4 meV per GPa.", "The gap stays direct, so the least direct gap has nearly the same slope.", "The integral of the spin density's size, which is 0.46 μB per atom, changes by −0.80% when squeezed and by +0.81% when stretched, so d ln m/d ln V is 0.40."]}, "run_times": {"this_property": ["r²SCAN+U relaxation in a fixed cell, 6 runs (14 atoms, 216 k-points, spin-polarised): from 23 s (3 steps) to 35 s (5 steps) on 16 vCPUs (AMD EPYC), summing to 2.7 min.", "r²SCAN+U single point with band energies, 3 runs (14 atoms, 216 k-points, bands at 48 k-points, spin-polarised): 19 to 26 s each on 16 vCPUs (AMD EPYC), summing to 66 s.", "Together these used 61 vCPU-minutes."]}}